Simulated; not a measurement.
{"property": "core-level binding energies and their shifts (XPS)", "surface": "β-Si₃N₄(0001) with 6.0 NH₂ and 6.0 NH per nm²", "species": "Ta(NMe2)5 (pentakis(dimethylamido)tantalum), adsorbed whole. No atom of it is within bonding distance of the surface, and it has no ordinary hydrogen bond.", "structure_from": "r²SCAN+rVV10 in our DFT code relaxed it, after a search with a learned potential. It's the lowest structure found in which the adsorbate stays whole, and its reactions, which may lead lower, weren't searched for. In that functional it lies at -0.73 eV from the clean slab and the free adsorbate.", "series": ["Core levels after adsorption of compounds of Ta on β-Si₃N₄(0001) with 6.0 NH₂ and 6.0 NH per nm², changing the ligands", "Core levels after adsorption of Ta(NMe2)5 on NHx-ended nitrides, changing the nitride", "Core levels after adsorption of Ta(NMe2)5 on the metals, nitrides and oxides that meet in selective deposition, changing the surface", "Core levels after adsorption of Ta(NMe2)5 on β-Si₃N₄(0001), changing how the surface is ended"], "slab": "The slab was cut from the bulk crystal, with five atomic planes. Its lowest layers are held at the bulk's places, and their cut bonds are capped with H. Its top was annealed with the learned potential PET-MAD-S 1.6, and r²SCAN+rVV10 then chose among several forms. Here its cell has 45 Si, 74 N, 75 H, Ta and 10 C in all, on 1.50 nm², which makes 0.67 of the added species per nm². The crystal's own narrow channels run straight through the slab, to its held back.", "definition": "A binding energy is the energy that takes one electron out of that atom's core shell, with the other electrons relaxed and the nuclei held, as in the main line of an X-ray photoelectron spectrum (XPS). It counts from the clean face's vacuum level, with the substrate's own lines held where they are on the clean face, as spectra are aligned in practice. A measured spectrum counts from the sample's Fermi level, and so lies several eV lower, so it's the distances between the lines here, the substrate's included, that compare with one. A shift is this line less the other, so that a positive one is a higher binding energy. Its initial-state part is the change in the depth of the shell's Kohn–Sham level without a hole, and its final-state part is the rest, which is negative where the hole is better screened. Satellites, multiplets and vibrations are left out.", "method": "Plane-wave PAW DFT in VASP 6.6.1, in r²SCAN, HSE06 and PBEsol, all on that one structure, with a cutoff of 450 eV, real-space projectors, Gaussian smearing of 0.05 eV, the Γ point, and the Coulomb kernel cut off across the vacuum. The PAW files are Si_GW, N_GW, H, Ta_pv and C. Each energy is the difference of two self-consistent total energies, with and without the hole (ΔSCF). The hole is spherical and has no spin, and the rest of the core is frozen. The runs have no spin. The electron leaves the slab. Our own classical correction turns the thin slab, with a hole in every cell, into a thick solid with one hole. It treats the hole as a charge in a layered dielectric (after Komsa and Pasquarello, Phys. Rev. Lett. 110, 095505, 2013), whose permittivity is the slab's own answer to a field in r²SCAN. With a hole the bands' fillings are held, with few or no empty bands, so VASP's warnings of too few bands and of their order are expected. The energy is minimised until a step gains under 3 meV, or for at most 16 steps (twice, if those still gain over 30), in PBEsol from the ground state's orbitals, and then in each other functional from the last one's. That aims at the state which grows out of the ground state, though where the hole pulls an empty level down, electrons can drift into it. Charges are Bader's, from critic2, and count the hole's own. They're only a rough guide to a shift, since a hole makes its atom's basin swell, and the border between two atoms of one element moves easily. So a species' gain of Bader electrons overstates what the hole draws from the slab, most of all where its atom is bonded to the surface. A bond here is a distance within about 0.4 Å of the sum of two covalent radii.", "scale": "The calculation gives only differences, so each functional is made to match one measured line of each element, which no shift depends on: Ta 4f7/2 at 21.6 eV from the Fermi level in tantalum (as given by the X-Ray Data Booklet), with HSE06 made to match r²SCAN on TaCl5 gas instead; N 1s at 405.52 eV in NH3 gas (as given by Jana and Herbert, 2023); C 1s at 290.84 eV in CH4 gas (as given by Wang and Chong, 2025); Si 2p3/2 at 107.1 eV in SiH4 gas (our estimate from the 107.3 eV that Ozaki et al., 2016 give for Si 2p, which we take for the doublet's centre). ", "known_errors": "Our lab check was on OH, water and small molecules on oxides, half of them on TiO₂. r²SCAN missed 14 measured shifts between two lines of one element in one sample by 0.30 eV on average, or 11% of their mean size (HSE06 by 0.31 eV and PBEsol by 0.29 eV), and by 1.1 at most, and had the right sign in 14 of the 14 of 0.2 eV or more. It missed 4 distances between lines of unlike elements by 0.34 eV on average, or 0.16% (HSE06 by 0.26 eV and PBEsol by 0.53 eV), and by 0.5 at most. That met our own marks. It had no case like this one, with such a species on this sort of substrate, so these values' errors may be larger. A transition metal's own line in a compound is less sure: r²SCAN missed 6 measured shifts of Ti, Cr, Fe and Co between gases by 0.45 eV on average, or 18% (HSE06 by 0.30 eV). The scale of Ta is set in a metallic crystal, and carries over to other materials less well. On such scales r²SCAN's binding energies of gases were off from measurements by -0.1 to +0.1 eV for Sn, -1.2 to -0.3 eV for Ti, -1.1 to -0.3 eV for Cr, +0.3 to +0.4 eV for Fe and +0.2 to +0.9 eV for Co (at most 0.3%), and no other element was tested. A distance between such a line and another element's has that error too, and shifts between like compounds should be surer. On the molecules by which we chose the PAW files, r²SCAN's shifts differed on average from those of all-electron PySCF, whose whole core relaxes, by 0.19 eV for Ta (6%; 3 molecules; 0.07 eV in the final-state part alone), 0.04 eV for N (1%; 8 molecules; 0.02 eV in the final-state part alone), 0.05 eV for C (1%; 10 molecules; 0.03 eV in the final-state part alone) and 0.18 eV for Si (7%; 6 molecules; 0.11 eV in the final-state part alone). In tests on a few insulators and semiconductors, a line moved by 0.03 eV on average and 0.16 at most with the holes twice as far apart, at the same coverage (21 holes, in PBEsol); by 0.03 eV on average and 0.10 at most with a thicker slab (9 holes, in PBEsol); by 0.01 eV on average and 0.08 at most with a finer k-mesh (15 holes, in PBEsol); by 0.03 eV on average and 0.13 at most with a cutoff of 600 eV and exact projectors (9 holes, in r²SCAN). Between our thin slabs of one compound, the distance of the substrate's own lines from each other varies by up to about 0.4 eV (0.7 in SrTiO₃). No shift of a surface species from a free molecule was checked against measurements, and such a one also has the error of the face's vacuum level. The lines are for this coverage, and include the field of the species in the other cells. In three PBEsol tests outside metals, a quarter of the coverage moved a line by 0.14 to 0.37 eV, or 14 to 27% of the species' change to the vacuum level. A line also depends on its structure: bonds 0.02 Å shorter moved one molecule's Hf 4f by 0.22 eV.", "substrate": {"about": "Its own lines are of a hole on one atom near the clean slab's middle, which is only 4 Å under its outermost atoms, moved by their initial-state shifts to the mean of that element's atoms there.", "binding_energy_eV": {"Si 2p3/2": {"r²SCAN": 104.67, "HSE06": 104.68, "PBEsol": 104.55}, "N 1s": {"r²SCAN": 400.42, "HSE06": 400.44, "PBEsol": 400.55}}, "standard_deviation_of_those_atoms'_levels_in_r²SCAN_eV": {"Si": 0.05, "N": 0.1}, "electronic_permittivity_in_the_slab's_middle_in_r²SCAN": 4.0, "change_of_the_vacuum_level_from_the_clean_face's_in_r²SCAN_eV": 0.14}, "lines": [{"line": "Ta 4f7/2", "atom": "Ta1", "which_is": "Ta in Ta(NMe2)5 (which has no bond to the surface), bonded to 5 N", "atoms_like_it_with_itself": 1, "bond_lengths_ang": {"N": [1.98, 2.03, 2.04, 2.04, 2.04]}, "height_over_the_clean_face's_outermost_heavy_atom_ang": 4.4, "binding_energy_eV": {"r²SCAN": 28.63, "HSE06": 28.59, "PBEsol": 28.12}, "shifts": [{"from": "free Ta(NMe2)5's Ta bonded to 5 N", "eV": {"r²SCAN": -0.74, "HSE06": -0.75, "PBEsol": -0.78}, "initial-state_part_in_r²SCAN_eV": -0.09, "final-state_part_in_r²SCAN_eV": -0.65}], "in_r²SCAN": {"bader_charge_without_and_with_the_hole_e": [2.55, 2.25], "species'_gain_of_bader_electrons_with_the_hole": 0.06, "correction_for_the_hole's_images_already_included_eV": 2.75}}, {"line": "N 1s", "atom": "N2", "which_is": "N in Ta(NMe2)5 (which has no bond to the surface), bonded to 2 C and Ta", "atoms_like_it_with_itself": 4, "bond_lengths_ang": {"C": [1.45, 1.45], "Ta": [2.04]}, "height_over_the_clean_face's_outermost_heavy_atom_ang": 3.5, "binding_energy_eV": {"r²SCAN": 401.96, "HSE06": 402.0, "PBEsol": 402.1}, "shifts": [{"from": "the substrate's own line", "eV": {"r²SCAN": 1.54, "HSE06": 1.56, "PBEsol": 1.55}, "initial-state_part_in_r²SCAN_eV": 1.32, "final-state_part_in_r²SCAN_eV": 0.22}, {"from": "free Ta(NMe2)5's N bonded to 2 C and Ta (the mean of 4 such atoms, at 402.77 eV in r²SCAN, which lie from 402.74 to 402.81)", "eV": {"r²SCAN": -0.81, "HSE06": -0.83, "PBEsol": -0.85}, "initial-state_part_in_r²SCAN_eV": -0.08, "final-state_part_in_r²SCAN_eV": -0.73}], "in_r²SCAN": {"bader_charge_without_and_with_the_hole_e": [-1.28, -1.19], "species'_gain_of_bader_electrons_with_the_hole": 0.06, "range_of_the_like_atoms'_initial-state_shifts_from_this_one_eV": [-0.04, 0.05], "correction_for_the_hole's_images_already_included_eV": 2.7}}, {"line": "N 1s", "atom": "N3", "which_is": "N in Ta(NMe2)5 (which has no bond to the surface), bonded to 2 C and Ta", "atoms_like_it_with_itself": 1, "bond_lengths_ang": {"C": [1.45, 1.46], "Ta": [1.98]}, "height_over_the_clean_face's_outermost_heavy_atom_ang": 3.1, "binding_energy_eV": {"r²SCAN": 402.36, "HSE06": 402.41, "PBEsol": 402.46}, "shifts": [{"from": "the substrate's own line", "eV": {"r²SCAN": 1.94, "HSE06": 1.98, "PBEsol": 1.91}, "initial-state_part_in_r²SCAN_eV": 1.8, "final-state_part_in_r²SCAN_eV": 0.14}, {"from": "free Ta(NMe2)5's N bonded to 2 C and Ta (the one at 403.32 eV in r²SCAN, 1.45, 1.45 and 1.98 Å from its heavy neighbours)", "eV": {"r²SCAN": -0.96, "HSE06": -0.96, "PBEsol": -0.99}, "initial-state_part_in_r²SCAN_eV": -0.16, "final-state_part_in_r²SCAN_eV": -0.8}], "in_r²SCAN": {"bader_charge_without_and_with_the_hole_e": [-1.28, -1.19], "species'_gain_of_bader_electrons_with_the_hole": 0.06, "correction_for_the_hole's_images_already_included_eV": 2.68}}, {"line": "C 1s", "atom": "C4", "which_is": "C in Ta(NMe2)5 (which has no bond to the surface), bonded to 3 H and N", "atoms_like_it_with_itself": 10, "bond_lengths_ang": {"H": [1.09, 1.1, 1.1], "N": [1.45]}, "height_over_the_clean_face's_outermost_heavy_atom_ang": 7.5, "binding_energy_eV": {"r²SCAN": 289.95, "HSE06": 289.97, "PBEsol": 289.9}, "shifts": [{"from": "free Ta(NMe2)5's C bonded to 3 H and N", "eV": {"r²SCAN": -0.72, "HSE06": -0.72, "PBEsol": -0.75}, "initial-state_part_in_r²SCAN_eV": -0.16, "final-state_part_in_r²SCAN_eV": -0.56}], "in_r²SCAN": {"bader_charge_without_and_with_the_hole_e": [0.36, -0.75], "species'_gain_of_bader_electrons_with_the_hole": 0.04, "range_of_the_like_atoms'_initial-state_shifts_from_this_one_eV": [-0.02, 0.24], "correction_for_the_hole's_images_already_included_eV": 2.96}}], "agreement_of_the_functionals": {"shifts_whose_sign_they_agree_on": 6, "shifts_whose_sign_they_disagree_on": 0, "their_mean_span": "0.04 eV, or 3% of the shifts' mean size"}, "clean_face's_top_atoms'_binding_energies_in_r²SCAN_eV": ["N bonded to 2 H and Si, 0.0 Å deep: 402.16", "N bonded to H and 2 Si, 1.5 Å deep: 400.95", "N bonded to 3 Si, 1.2 Å deep: 400.59", "N bonded to 3 Si, 2.9 Å deep: 400.64"], "structure": {"about": "In Å, with z along the outward normal. The atoms with lines are numbered, and the rest of the species and the slab's nearest atoms follow.", "cell_ang": [[13.158, 0.0, 0.0], [-6.579, 11.395, 0.0], [0.0, 0.0, 27.0]], "atoms": ["Ta1 0.00 0.00 0.00", "N2 1.79 -0.35 -0.91", "N3 -1.46 -0.19 -1.32", "C4 -0.36 0.01 3.10", "C -1.84 1.47 1.95", "N -0.79 0.48 1.81", "H -1.53 2.32 2.57", "H -2.13 1.87 0.97", "H -2.73 1.03 2.42", "H 0.38 -0.78 3.00", "H -1.21 -0.38 3.69", "H 0.08 0.82 3.70", "C 0.72 2.53 -1.49", "N 0.42 1.99 -0.18", "C 0.75 2.97 0.83", "H 0.12 3.43 -1.68", "H 0.49 1.81 -2.28", "H 1.77 2.81 -1.59", "H 0.60 2.56 1.83", "H 0.13 3.87 0.73", "H 1.80 3.29 0.75", "C 1.34 -2.68 1.07", "N 0.18 -1.91 0.70", "C -1.03 -2.56 1.18", "H 2.25 -2.15 0.82", "H 1.35 -3.66 0.57", "H 1.35 -2.88 2.16", "H -1.14 -3.56 0.73", "H -1.92 -1.98 0.92", "H -1.02 -2.69 2.27", "C -2.30 0.91 -1.75", "C -1.85 -1.43 -1.99", "H -1.97 1.85 -1.31", "H -3.35 0.74 -1.45", "H -2.29 1.01 -2.84", "H -1.76 -1.33 -3.08", "H -1.22 -2.26 -1.67", "H -2.89 -1.68 -1.77", "C 2.02 -1.52 -1.73", "C 3.02 0.40 -0.76", "H 1.12 -2.14 -1.80", "H 2.31 -1.24 -2.75", "H 2.83 -2.16 -1.34", "H 3.81 -0.22 -0.31", "H 3.40 0.74 -1.73", "H 2.87 1.27 -0.13", "H 4.09 -0.55 -3.53", "H 0.68 -0.18 -3.52", "H 2.14 -3.24 -3.54", "H -4.51 0.56 -3.54", "H -0.46 0.73 -4.32", "H -2.58 3.30 -3.54", "H -2.37 0.49 -5.21", "H 2.12 4.39 -3.54", "H -0.39 -2.01 -5.20", "H 1.88 2.90 -4.26", "N 0.23 -0.01 -4.40", "H -1.16 -3.79 -4.26", "N -4.41 0.04 -4.40", "N 2.29 -1.32 -5.63", "N 4.46 -0.20 -4.40", "H -1.16 3.81 -4.26", "H -3.55 -2.45 -5.20", "N -2.14 -3.99 -4.39", "N 2.20 3.85 -4.39", "N 2.20 -3.76 -4.40", "N -2.14 3.61 -4.40", "N -1.93 1.13 -5.88", "H -2.56 -4.32 -3.53", "H -4.72 -0.92 -4.29"]}, "run_times": ["the ground state of a slab in VASP, in PBEsol and then r²SCAN and then HSE06, with its answer to a field (205 atoms): 3,013 s on 16 vCPUs (Intel Xeon).", "a core hole of a slab in VASP, in PBEsol and then r²SCAN and then HSE06, 4 runs (205 atoms): 1,202 to 1,565 s each on 16 vCPUs (AMD EPYC, Intel Xeon)."]}